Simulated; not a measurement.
{"formula": "Ba2EuReO6", "space_group": "Fm-3m", "property": "relaxed structure and formation energy", "method": {"name": "r²SCAN", "program": "dft", "known_error": "On oxides and halides in our tests, it missed measured formation enthalpies by 0.07 eV per atom and volumes by 1% on average. Its competing phases and elements may have used any of our builds. Put on one zero, their energies agreed within 0.13 meV per atom in nine of ten, but about one magnetic run in fifty ended in another state."}, "notes": ["A learned potential took the relaxation's first steps, and DFT finished it. No distortion of lower symmetry was looked for, except any that an order of spins or orbitals brings, so the crystal may be unstable against one.", "The values with spin–orbit coupling rest on a further run, with no atom moved and the spins started along c. All the others leave it out.", "The hull is built from a list of measured and predicted phases of these elements, in the same method. Most of those were relaxed by a learned potential and then loosely by DFT, which in a few left the potential's cell as it was.", "In our tests the cohesive energies of 22 transition metals missed by 0.4 eV per atom on average, and a compound carries its elements' errors in proportion.", "The states at the Fermi level are averaged over about 0.1 eV.", "r²SCAN puts Eu's filled 4f levels too high, which narrows the gap of a compound of divalent Eu or closes it, and its volume can be 5% too small. It also binds trivalent Eu too weakly, by about 0.6 eV for each Eu atom beyond its usual error, in our test against measurement.", "Without a U, r²SCAN can turn an insulating oxide or halide with moments into a metal.", "The magnetic orders were compared without spin–orbit coupling, which is strong on Re, and can change which is lowest.", "r²SCAN can give a metal moments that are too large, or that the real one lacks, and can choose the wrong order."], "caution": "Some of these results are doubtful; see the notes after them.", "values": {"formation_energy_eV_per_atom": -2.757, "energy_above_hull_meV_per_atom": 0, "cohesive_energy_eV_per_atom": 5.84, "band_gap_eV": 0.0, "states_at_fermi_level_per_eV_per_atom": 0.46, "unenhanced_sommerfeld_coefficient_mJ_per_K2_per_mol_of_atoms": 1.09, "density_g_per_cm3": 7.66, "volume_Å3_per_atom": 15.37, "magnetic_order": "ferromagnetic", "kind_of_order_is_decided_in_this_method": true, "net_moment_μB_per_formula_unit": 8.0, "formation_energy_with_spin_orbit_eV_per_atom": -2.759, "band_gap_with_spin_orbit_eV": 0.0, "states_at_fermi_level_with_spin_orbit_per_eV_per_atom": 0.54, "dimensions_of_bonding": 3, "is_polar": false, "nearest_neighbours_Å": {"Re–O": 1.94, "Eu–O": 2.32, "Ba–O": 3.01}, "neighbours": {"Ba": "12 O at 3.01 Å [BaO₁₂ cuboctahedron]", "Eu": "6 O at 2.32 Å [EuO₆ octahedron]", "Re": "6 O at 1.94 Å [ReO₆ octahedron]", "O": "1 Re at 1.94 Å, 1 Eu at 2.32 Å and 4 Ba at 3.01 Å"}, "shortest_distances_of_other_pairs_Å": {"Ba–Eu": 3.68, "Ba–Re": 3.68}, "lowest_mixture_of_other_formulas": [{"formula": "Ba11Re4O24", "space_group": "I4_1/a", "share_of_atoms": 0.709, "formation_energy_eV_per_atom": -2.668, "structure_is_by_analogy": true}, {"formula": "Eu3O4", "space_group": "Pnma", "share_of_atoms": 0.167, "formation_energy_eV_per_atom": -3.175, "structure_is_from": "the Materials Project"}, {"formula": "Eu5Re2O12", "space_group": "C2/m", "share_of_atoms": 0.108, "formation_energy_eV_per_atom": -2.766, "structure_is_by_analogy": true}, {"formula": "Re", "share_of_atoms": 0.016}], "energy_above_that_mixture_meV_per_atom": -36}, "structure": {"cell": {"a": 8.503}, "sites": [["Ba", "8c", 0.25, 0.25, 0.25], ["Eu", "4a", 0, 0, 0], ["Re", "4b", 0.5, 0.5, 0.5], ["O", "24e", 0.2724, 0, 0]], "relaxed_in": "r²SCAN", "before_relaxation": {"source": "a calculated one from the Materials Project", "space_group": "Fm-3m", "cell": {"a": 8.588}, "sites": [["Ba", "8c", 0.25, 0.25, 0.25], ["Eu", "4a", 0, 0, 0], ["Re", "4b", 0.5, 0.5, 0.5], ["O", "24e", 0.2725, 0, 0]]}}, "notes_on_the_results": {"notes": ["Through its 12 O, Ba shares faces with 6 Ba, 4 Eu and 4 Re, and corners with 12 Ba. Through its 6 O, Eu shares faces with 8 Ba, and corners with 6 Re. Through its 6 O, Re shares faces with 8 Ba, and corners with 6 Eu.", "The formation energy is relative to bcc Ba, distorted bcc Eu (antiferromagnetic in r²SCAN), hcp Re and O₂ molecules.", "Another structure of this formula, one built by analogy with a form of Ba₂LuReO₆, in space group C2/m, lies 3 meV per atom below the crystal, which counts as a tie, and has nearly the same volume.", "The relaxed crystal is itself among the listed phases, one from the Materials Project, and the Materials Project or the COD lists a sample in its space group.", "Its Eu has a moment of about 6 μB, which marks it as trivalent, or nearly so. The real trivalent ion has no moment in its ground state, since its orbital moment, which is left out here, cancels its spin. r²SCAN also puts its one empty majority-spin 4f level at or just above the Fermi level, which closes any real gap or makes it far too narrow.", "The Re ions lie on a symmetry axis and, by a rough count from the net moment, may have their d level partly filled. Uniform strains that split it led to no clearly lower state, but no run started from a Jahn–Teller distortion that alternates from ion to ion. So r²SCAN could have missed a gap that needs such a distortion, or an order of the orbitals or charges."]}, "run_times": {"relaxation_and_ground_state": ["r²SCAN single point, 9 runs (spin-polarised): from 7 s (10 atoms, 4×4×4 k-mesh) to 26 s (20 atoms, 108 k-points, light settings) on 4 vCPUs (AMD EPYC), summing to 2.1 min.", "r²SCAN single point, 4 runs (spin-polarised): from 12 s (20 atoms, 108 k-points, light settings) to 27 s (40 atoms, 64 k-points, light settings) on 16 vCPUs (AMD EPYC), summing to 72 s.", "r²SCAN relaxation, 3 runs (spin-polarised): from 10 s (10 atoms, 6×6×6 k-mesh, 5 steps) to 27 s (20 atoms, 256 k-points, 4 steps) on 16 vCPUs (AMD EPYC), summing to 54 s.", "r²SCAN single point, 7 runs (10 atoms, spin-polarised, light settings): from 15 s to 36 s (both of those: 5×5×5 k-mesh) on 4 vCPUs (AMD EPYC), summing to 2.6 min.", "r²SCAN single point with band energies (10 atoms, 8×8×8 k-mesh, bands at 68 k-points, spin-polarised): 13 s on 16 vCPUs (AMD EPYC).", "r²SCAN single point with band energies (10 atoms, 8×8×8 k-mesh, bands at 12 k-points, spin-polarised): 20 s on 4 vCPUs (AMD EPYC).", "r²SCAN single point with density of states (10 atoms, 5×5×5 k-mesh, 10×10×10 k-mesh for the density of states, spin-polarised): 25 s on 4 vCPUs (AMD EPYC).", "r²SCAN+SOC single point with density of states (10 atoms, 5×5×5 k-mesh, 10×10×10 k-mesh for the density of states): 71 s on 16 vCPUs (AMD EPYC).", "Together these used 78 vCPU-minutes."]}}